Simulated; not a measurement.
{"formula": "ThOTe", "space_group": "P4/nmm", "property": "electronic permittivity and Born charges", "method": {"name": "HSE06 perturbation theory, with the ions held, on the structure from r²SCAN", "program": "dft", "known_error": "In our tests of HSE06 on 19 crystals without moments, the electronic permittivity was typically 2% from the measured one, and at worst 35% too low."}, "notes": ["Those differ slightly, which adds to the error of any difference between the runs, and can by itself fail a check.", "The indices and the reflectance, at normal incidence, hold well below the gap and above the vibrations, and the polarisability is by Clausius and Mossotti's relation. A single permittivity is a mean over directions, and the single index and the reflectance follow from the mean electronic permittivity. The principal indices are listed lowest first, and the birefringence is their spread.", "Tensors have x along a and y in the plane of a and b, and a Born tensor is that of the atom at its site's listed position, with a row for each direction of the field.", "The structure's stability wasn't tested in HSE06.", "The values leave out spin–orbit coupling.", "The remaining notes are on the crystal's structure and ground state.", "With spin–orbit coupling a gap in r²SCAN is usually too narrow, so it needn't be nearer the real one than the gap without."], "caution": "Some of these results are doubtful; see the notes after them.", "values": {"electronic_permittivity": 7.61, "refractive_index": 2.76, "principal_refractive_indices": [2.493, 2.883, 2.883], "birefringence": 0.39, "reflectance_below_the_gap": 0.219, "electronic_polarisability_Å3_per_formula_unit": 12.0, "electronic_permittivity_tensor": [[8.31, 0, 0], [0, 8.31, 0], [0, 0, 6.22]], "born_charges_e": [{"site": "Th", "mean": 5.67, "tensor": [[6.11, 0, 0], [0, 6.11, 0], [0, 0, 4.8]]}, {"site": "O", "mean": -3.34, "tensor": [[-3.23, 0, 0], [0, -3.23, 0], [0, 0, -3.58]]}, {"site": "Te", "mean": -2.33, "tensor": [[-2.89, 0, 0], [0, -2.89, 0], [0, 0, -1.21]]}]}, "structure": {"origin_choice": 2, "cell": {"a": 4.041, "c": 8.969}, "sites": [["Th", "2c", 0.25, 0.25, 0.1466], ["O", "2a", 0.75, 0.25, 0], ["Te", "2c", 0.25, 0.25, 0.6724]], "relaxed_in": "r²SCAN", "starting_structure": "a measured one from the Crystallography Open Database"}, "ground_state": {"method": "r²SCAN", "program": "dft", "energy_above_hull_meV_per_atom": 0, "magnetic_order": "none"}, "notes_on_the_results": {"notes": ["The field's k-mesh was a little too coarse. So HSE06's response is corrected by two thirds of the change that r²SCAN shows from that mesh to a converged one, since HSE06's electronic permittivity changed by about that share in our tests. Uncorrected, the mean electronic permittivity is 7.50.", "Where the gap without exact exchange is narrow or closed, as it is here, HSE06's electronic permittivity can be far off.", "The remaining notes are on the crystal's structure and ground state.", "The crystal's relaxation moved far from the starting structure.", "Its volume ends 14% larger and its cell's c ends 19% longer than in the measured structure from which it began, which is beyond the usual error.", "At its size, the gap in r²SCAN is typically 20 to 40% too narrow, by our tests, and can be under half the real one."]}, "run_times": {"this_property": ["HSE06 single point (6 atoms, 64 k-points): 12 s on 16 vCPUs (AMD EPYC).", "HSE06 DFPT permittivity and Born charges with their ground state (6 atoms, 64 k-points): 5.5 min on 16 vCPUs (AMD EPYC).", "r²SCAN DFPT permittivity and Born charges with their ground state (6 atoms, 64 k-points): 61 s on 4 vCPUs (AMD EPYC).", "r²SCAN DFPT permittivity and Born charges with their ground state (6 atoms, 144 k-points, 486-point k-mesh for the density and further k-points of its own for the field's response): 1.7 min on 4 vCPUs (AMD EPYC).", "Together these used 1.7 vCPU-hours."]}}